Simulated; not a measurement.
{"formula": "NaLiTa2S4", "space_group": "P-3m1", "property": "band gap", "method": {"name": "HSE06, without phonons or spin–orbit coupling, but for the values that name the coupling", "program": "dft", "known_error": "In our tests on 150 semiconductors to which it gave 1 to 4 eV, HSE06 missed the measured gap by 0.3 eV on average, and was up to about 1 eV too narrow in ionic ones."}, "notes": ["HSE06's band edges were sought on its k-mesh, at points where the ground state's bands lie at or near their edges, and where its own levels pointed to a narrower gap. So a place that symmetry doesn't fix is usually taken from those bands, and is only rough.", "The change that spin–orbit coupling makes to the gap is from HSE06 made self-consistent with it.", "Coordinates of k are in the reciprocal axes of the conventional cell."], "values": {"band_gap_eV": 1.07, "gap_type": "indirect", "valence_top_at": "Γ", "conduction_bottom_at": "near k = (0.16, 0.16, 0)", "least_direct_gap_eV": 2.03, "least_direct_gap_at": "near k = (0, 0.13, 0.03)", "band_gap_with_spin_orbit_eV": 1.05, "least_direct_gap_with_spin_orbit_eV": 1.88}, "structure": {"cell": {"a": 3.37, "c": 13.55}, "sites": [["Na", "1a", 0, 0, 0], ["Li", "1b", 0, 0, 0.5], ["Ta", "2c", 0, 0, 0.2626], ["S", "2d", "1/3", "2/3", 0.1474], ["S", "2d", "1/3", "2/3", 0.378]], "relaxed_in": "r²SCAN", "starting_structure": "a calculated one from the Open Quantum Materials Database"}, "ground_state": {"method": "r²SCAN", "program": "dft", "energy_above_hull_meV_per_atom": 1, "band_gap_eV": 0.79, "band_gap_with_spin_orbit_eV": 0.78, "magnetic_order": "none"}, "run_times": {"this_property": ["HSE06 single point with band energies, 2 runs (8 atoms): 10 s (36 k-points, bands at 2 k-points) and 22 s (144 k-points, bands at 6 k-points) on 16 vCPUs (Intel Xeon).", "HSE06 single point (8 atoms, 144 k-points): 14 s on 16 vCPUs (Intel Xeon).", "HSE06+SOC single point with band energies (8 atoms, 36 k-points, bands at 2 k-points): 53 s on 16 vCPUs (Intel Xeon).", "Together these used 26 vCPU-minutes."]}}